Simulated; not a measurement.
{"formula": "CaHf2Rh3", "space_group": "P4/mmm", "property": "orbital make-up of the electronic states", "method": {"name": "r²SCAN, with Löwdin's projections of the states", "program": "our DFT code", "known_error": "In our tests on 61 crystals, our DFT code and VASP agreed within 0.05 eV on a centre and 1 point on a share nine times in ten, but another choice of orbitals often changes a share by 10 to 60% of itself, and typically moves a centre by 0.1 eV, or by 0.3 for an early metal's d and 0.7 for a metal's p."}, "notes": ["Our DFT code projects the states on free atoms' orbitals, made orthogonal by Löwdin's method, and our own script averages over energy, so counts and shares are approximate.", "A shell's centre is the mean energy of the middle 80% of its filled states, over all its element's atoms, and its marks are the means around their 10% and 90% points. Its count includes its share of the bonds, so a formally empty shell has one too.", "Energies are from the Fermi level, and states are counted down to −12 eV, or −17 for Hf 5d. A shell may have gaps between its marks, so its centre is a mean and needn't be a level. Weight in a distant band can pull a mark far out, and the centre too.", "Densities of states are of both spins, and are converged to about 5%, except beside narrow peaks and in dips. Those at the Fermi level are averaged over about 0.1 eV, so beside a steep edge they take in its tail.", "The rest of the states lies in shells that aren't named, such as most elements' outer s, or in no orbital, as between the atoms. Most metals' empty p shells aren't projected on, so their neighbours' counts and shares take in part of that weight.", "The empty d shell of Ca is projected on for the shares, and not for the counts.", "The d shell of Ca is wide enough to take in part of the neighbours' states, so its weight at the Fermi level can be too high.", "These states are calculated without spin–orbit coupling, which would split Hf 5d."], "structure": {"cell": {"a": 3.243, "c": 10.481}, "sites": [["Ca", "1a", 0, 0, 0], ["Hf", "2g", 0, 0, 0.3387], ["Rh", "1d", 0.5, 0.5, 0.5], ["Rh", "2h", 0.5, 0.5, 0.2042]], "relaxed_in": "r²SCAN", "starting_structure": "a calculated one from the Open Quantum Materials Database"}, "values": {"filled_shells": {"Hf 5d": {"electrons_per_atom": 2.8, "centre_eV": -3.27, "lower_mark_eV": -4.9, "upper_mark_eV": -0.9}, "Rh 4d": {"electrons_per_atom": 8.4, "centre_eV": -2.96, "lower_mark_eV": -4.4, "upper_mark_eV": -1.6}}, "states_at_the_fermi_level_per_eV_per_atom": 0.51, "mean_states_per_eV_per_atom_in_ranges_from_the_fermi_level": {"−1.5 to 0 eV": 0.46, "−0.3 to 0 eV": 0.49, "0 to 0.3 eV": 0.52, "0 to 1.5 eV": 0.75}, "shares_at_the_fermi_level_percent": {"Rh 4d": 38, "Hf 5d": 32, "Ca 3d": 10, "the rest": 20}, "states_at_the_fermi_level_per_eV_per_atom_of_its_element": {"Ca 3d": 0.3, "Hf 5d": 0.48, "Rh 4d": 0.39}}, "ground_state": {"method": "r²SCAN", "program": "our DFT code", "energy_above_hull_meV_per_atom": 0, "magnetic_order": "none"}, "notes_on_the_results": {"notes": ["Within 1.5 eV of the Fermi level the density of states, per eV and atom and averaged over about 0.1 eV, is highest (1.03) at +1.15 eV. Within 1.5 eV of the Fermi level it is lowest (0.28) at −0.55 eV."]}, "run_times": {"this_property": ["Our DFT code, r²SCAN single point with density of states, 2 runs (6 atoms, 484 k-points, 2,800-point k-mesh for the density of states): 34 s each on 4 vCPUs (AMD EPYC).", "Of these, the runs added for the analysis of the shells (methods run: r²SCAN) used 2.3 vCPU-minutes.", "Of these, the runs added for the analysis of the Fermi level (methods run: r²SCAN) used 2.3 vCPU-minutes.", "A calculation may also rest on runs that weren't added for it."]}}